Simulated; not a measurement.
{"formula": "Sr2PtO3", "space_group": "Immm", "property": "spontaneous polarisation and its reversal", "method": {"name": "the symmetry of the structure as r²SCAN relaxed it, within 0.03 Å", "program": "dft", "known_error": "A shallow polar well can be lost in this method, as that of SbSI, a real ferroelectric, was in our tests."}, "notes": ["The values leave out spin–orbit coupling."], "caution": "The crystal's structure or ground state is in some doubt; see the notes after the results.", "values": {"spontaneous_polarisation_μC_per_cm2": 0}, "structure": {"cell": {"a": 3.579, "b": 4.001, "c": 12.78}, "sites": [["Sr", "4i", 0, 0, 0.3532], ["Pt", "2a", 0, 0, 0], ["O", "2d", 0.5, 0, 0.5], ["O", "4i", 0, 0, 0.1611]], "relaxed_in": "r²SCAN", "starting_structure": "a calculated one, made by putting other elements into a structure from the Materials Project or the Crystallography Open Database and relaxing it with the learned potential PET-OMat"}, "ground_state": {"method": "r²SCAN", "program": "dft", "energy_above_hull_meV_per_atom": 22, "magnetic_order": "none"}, "notes_on_the_results": {"notes": ["The polar starting structure relaxes into one that isn't polar, and so has nothing to reverse.", "The remaining notes are on the crystal's structure and ground state.", "The crystal's relaxation began in space group Imm2 with 6 atoms in the primitive cell, and ended within 0.03 Å of the higher symmetry of space group Immm.", "In our tests on compounds of Rh, Ir, Pd, Pt or Au with oxygen or a halogen, so narrow a gap in r²SCAN was typically 45 to 65% narrower than HSE06's, which may itself be too wide."]}}